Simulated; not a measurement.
{"formula": "Nb2Pt9Ga", "space_group": "P4/mmm", "property": "orbital make-up of the electronic states", "method": {"name": "r²SCAN, with Löwdin's projections of the states", "program": "our DFT code", "known_error": "In our tests on 61 crystals, our DFT code and VASP agreed within 0.05 eV on a centre and 1 point on a share nine times in ten, but another choice of orbitals often changes a share by 10 to 60% of itself, and typically moves a centre by 0.1 eV, or by 0.3 for an early metal's d and 0.7 for a metal's p."}, "notes": ["Our DFT code projects the states on free atoms' orbitals, made orthogonal by Löwdin's method, and our own script averages over energy, so counts and shares are approximate.", "A shell's centre is the mean energy of the middle 80% of its filled states, over all its element's atoms, and its marks are the means around their 10% and 90% points. Its count includes its share of the bonds, so a formally empty shell has one too.", "Energies are from the Fermi level, and states are counted down to −12 eV, or −17 for Nb 4d, Ga 4s and Ga 4p. A shell may have gaps between its marks, so its centre is a mean and needn't be a level. Weight in a distant band can pull a mark far out, and the centre too.", "Densities of states are of both spins, and are converged to about 5%, except beside narrow peaks and in dips. Those at the Fermi level are averaged over about 0.1 eV, so beside a steep edge they take in its tail.", "The rest of the states lies in shells that aren't named, such as most elements' outer s, or in no orbital, as between the atoms. Most metals' empty p shells aren't projected on, so their neighbours' counts and shares take in part of that weight.", "These states are calculated without spin–orbit coupling, which would split Pt 5d."], "structure": {"cell": {"a": 3.951, "c": 11.894}, "sites": [["Nb", "2g", 0, 0, 0.3279], ["Pt", "1c", 0.5, 0.5, 0], ["Pt", "2e", 0, 0.5, 0.5], ["Pt", "2h", 0.5, 0.5, 0.334], ["Pt", "4i", 0, 0.5, 0.1685], ["Ga", "1a", 0, 0, 0]], "relaxed_in": "r²SCAN", "starting_structure": "a calculated one from the Alexandria database"}, "values": {"filled_shells": {"Nb 4d": {"electrons_per_atom": 4.0, "centre_eV": -4.37, "lower_mark_eV": -7.2, "upper_mark_eV": -1.2}, "Pt 5d": {"electrons_per_atom": 8.9, "centre_eV": -4.26, "lower_mark_eV": -6.7, "upper_mark_eV": -1.7}, "Ga 4s": {"electrons_per_atom": 1.3, "centre_eV": -7.57, "lower_mark_eV": -10.3, "upper_mark_eV": -2.1}, "Ga 4p": {"electrons_per_atom": 2.2, "centre_eV": -5.22, "lower_mark_eV": -8.2, "upper_mark_eV": -1.6}}, "states_at_the_fermi_level_per_eV_per_atom": 0.64, "mean_states_per_eV_per_atom_in_ranges_from_the_fermi_level": {"−1.5 to 0 eV": 0.43, "−0.3 to 0 eV": 0.3, "0 to 0.3 eV": 1.11, "0 to 1.5 eV": 0.96}, "shares_at_the_fermi_level_percent": {"Nb 4d": 50, "Pt 5d": 38, "Ga 4p": 6, "the rest": 6}, "states_at_the_fermi_level_per_eV_per_atom_of_its_element": {"Nb 4d": 1.92, "Pt 5d": 0.32, "Ga 4s": 0.025, "Ga 4p": 0.43}}, "ground_state": {"method": "r²SCAN", "program": "our DFT code", "energy_above_hull_meV_per_atom": 51, "magnetic_order": "none"}, "notes_on_the_results": {"notes": ["Within 1.5 eV of the Fermi level the density of states, per eV and atom and averaged over about 0.1 eV, is highest (1.22) at +0.25 eV. It stays above half of that from −0.03 to +1.23 eV. Within 1.5 eV of the Fermi level it is lowest (0.20) at −0.30 eV."]}, "run_times": {"this_property": ["Our DFT code, r²SCAN single point with density of states (12 atoms, 243 k-points, 1,734-point k-mesh for the density of states): 37 s on 16 vCPUs (Intel Xeon)."]}}